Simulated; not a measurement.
{"material": "amorphous Sb₂₉Ge₉Te₆₂", "family": "selector and phase-change alloys", "design": {"base": "Te", "second": "Sb", "second_percent": 29, "third": "Ge", "third_percent": 9, "fourth": null, "fourth_percent": 0}, "nominal_atomic_percent": {"Ge": 9.0, "Sb": 29.0, "Te": 62.0}, "method": "One cell of this glass, which learned potentials quenched from the melt and DFT then relaxed. One cell's values scatter about the glass's. The melts were cooled under a load, which was chosen to bring six trial glasses near their measured densities. So fast a quench leaves more disorder than a real glass has, and the composition may really crystallise or unmix. The cells were relaxed in r²SCAN+rVV10 at one k-point, without spin, first by VASP and then more tightly by our DFT code, which moved this cell's atoms by up to 0.76 Å. The density, the neighbours, the spectrum and HSE06's levels are our DFT code's, of the cells as it left them. The moduli, the formation energy and any dielectric constant are VASP's, of the cells as VASP had left them. A cell counts as relaxed if no force is over 0.15 eV/Å. A learned potential proposes how the ions follow a strain or a field, and directions in which it slides are pinned. That can leave one cell's modulus a fifth too high. The moduli are Voigt's averages, an upper bound. Neighbours are counted within 0.4 Å of the sum of their covalent radii but not across four-membered rings, and their means are over the atoms. The mean bond length averages each kind of bond's median. The formation energy is from the elements' crystals and molecules, whose runs had their own cutoff and k-meshes, with no correction. The electrons' responses are plain r²SCAN's. The spectrum is our DFT code's, of independent electrons on a 2×2×2 mesh, with the empty bands raised by HSE06's shift. Tauc's line is fitted where α is 100,000 to 400,000 per cm. The index is at 1550 nm, from that spectrum alone. The index leaves out the defects' absorption, below the Tauc gap or under 0.25 eV in r²SCAN. From that cut up to the foot of the range of Tauc's fit, or to 0.2 eV above the cut if that is higher, ε₂ is capped by a curve of Tauc's form, (1 − cut/E)², which is scaled to meet the spectrum there, so that ε₂ falls to zero with no step. That shape is a choice. The cut, and the share of ε₂ that the cap keeps, are the whole glass's. A nearly gapless cell's index can be a fifth from the others'. In plain r²SCAN this cell's gap is 0.62 eV at Γ, but 0.48 eV on the spectrum's mesh, so a gap at Γ overstates its band gap.", "check_against_measurements": {"summary": "Against measurements on chalcogenide films and glasses, this method's mean error, and its root-mean-square error in a change, were: density 3% low and 4% (32 cases, and 1 with no value); Young's modulus 14% low and 20% (32 cases); index 7% high and 11% (18 cases); dielectric constant κ 4% high and 24% (8 cases, and 2 with no value); Tauc gap 22% low and 29% (27 cases). Over amorphous materials of all sorts, they were 1% high and 2% for 50 bond lengths, and 1% high and 13% for 53 coordination numbers. Between like materials the Tauc gap did no better than predicting no change. There were too few cases to judge dielectric constant κ. No formation energy or thermal conductivity was compared. The check didn't have the cap on the spectrum, or our DFT code's relaxation, spectra and levels, so the errors with those are untested.", "properties": {"density": {"bar": "met", "least_change_taken_as_resolved": "10%"}, "Young's modulus": {"bar": "missed, with an error in a change of 20%, against a bar of 13% and 44% for predicting no change", "least_change_taken_as_resolved": "22%"}, "refractive index": {"bar": "missed, with an error in a change of 11%, against a bar of 3.5% and 22% for predicting no change", "least_change_taken_as_resolved": "13%"}, "mean bond length": {"bar": "missed, with an error in a change of 2.7% among films, against a bar of 2% and 22% for predicting no change", "least_change_taken_as_resolved": "4%"}, "mean coordination number": {"bar": "missed, with an error in a change of 13% (15% among films), against a bar of 10% and 69% for predicting no change", "least_change_taken_as_resolved": "17%"}}, "failed": {"Tauc gap, between like materials": "an error in a change of 29%, against a bar of 9% and 24% for predicting no change"}}, "atoms_in_the_cell": {"Ge": 9, "Sb": 30, "Te": 64}, "density_g_per_cm3": 5.601, "youngs_modulus_gpa": null, "mean_coordination": 2.583, "mean_bond_length_angstrom": 2.802, "formation_energy_ev_per_atom": 0.028, "refractive_index": 4.477, "tauc_gap_ev": 0.78, "bulk_modulus_gpa": null, "shear_modulus_gpa": null, "hse06_gap_between_levels_at_gamma_ev": 0.893, "failures": ["It gave no response to a field. As VASP had left it, its gap in r²SCAN is under 0.25 eV, which is too narrow for a finite field."], "structure_from_the_learned_potential": {"cubic_cell_side_angstrom": 15.228, "positions_angstrom": {"Ge": [[9.974, 5.165, 2.489], [4.24, 11.687, 10.371], [12.535, 10.617, 2.836], [1.305, 8.451, 4.687], [9.19, 14.259, 11.948], [12.254, 2.1, 3.591], [4.509, 9.67, 2.698], [7.267, 0.056, 5.54], [0.649, 3.562, 10.071]], "Sb": [[1.177, 6.265, 7.31], [14.885, 9.607, 14.669], [7.365, 13.727, 10.0], [1.003, 9.821, 10.678], [4.096, 4.074, 7.503], [14.861, 0.139, 1.938], [1.514, 13.0, 13.567], [14.766, 14.957, 8.301], [6.229, 3.694, 0.431], [1.623, 2.107, 14.173], [5.13, 12.989, 3.71], [4.623, 3.794, 11.864], [12.679, 3.974, 7.145], [12.744, 6.007, 14.949], [7.873, 5.803, 14.487], [3.264, 5.537, 2.96], [9.729, 14.463, 3.152], [12.104, 6.325, 5.495], [3.85, 1.451, 2.057], [6.192, 8.428, 11.238], [11.164, 6.208, 10.251], [8.644, 2.871, 10.86], [12.729, 2.309, 12.762], [8.779, 9.622, 13.881], [3.352, 0.482, 6.602], [6.952, 13.295, 0.07], [10.557, 10.172, 6.628], [11.093, 13.227, 14.981], [13.054, 12.327, 6.087], [4.863, 7.471, 8.805]], "Te": [[12.336, 1.217, 1.139], [1.823, 14.313, 9.902], [8.547, 12.869, 5.097], [6.706, 0.152, 2.698], [9.11, 3.079, 1.227], [6.86, 8.832, 3.366], [10.664, 4.375, 12.588], [10.872, 12.277, 12.352], [12.243, 10.293, 0.243], [0.803, 9.05, 7.284], [6.678, 1.845, 12.783], [4.847, 2.484, 5.255], [10.392, 7.312, 1.022], [12.523, 4.642, 2.946], [5.375, 13.689, 6.692], [3.531, 4.561, 14.372], [14.791, 15.048, 13.986], [10.692, 9.165, 3.956], [14.936, 10.52, 3.739], [14.61, 11.655, 12.138], [8.504, 8.363, 7.241], [9.144, 5.839, 4.837], [3.822, 0.055, 14.846], [0.454, 13.296, 6.098], [12.464, 13.217, 3.332], [6.593, 5.364, 8.112], [3.389, 10.732, 4.779], [12.815, 7.847, 12.677], [0.973, 11.703, 0.839], [9.044, 11.805, 1.271], [11.624, 14.462, 7.261], [2.302, 1.743, 11.273], [14.763, 7.299, 1.226], [3.311, 10.124, 12.303], [4.974, 14.022, 11.415], [4.604, 11.746, 1.012], [13.898, 5.627, 9.122], [1.061, 2.613, 1.829], [6.323, 9.62, 6.035], [9.053, 8.583, 11.163], [6.494, 8.241, 14.884], [10.535, 0.738, 10.481], [4.721, 1.641, 9.111], [12.223, 8.266, 7.885], [12.982, 12.912, 9.248], [14.778, 4.14, 13.389], [13.654, 2.014, 10.136], [15.085, 6.049, 4.805], [14.315, 1.069, 4.705], [10.103, 4.345, 8.297], [9.183, 0.146, 14.33], [2.881, 5.994, 10.244], [3.672, 6.601, 5.576], [6.924, 5.584, 11.819], [6.356, 10.685, 9.275], [6.031, 5.128, 2.881], [6.999, 11.606, 12.936], [10.123, 1.539, 4.96], [0.232, 7.266, 11.868], [2.418, 11.885, 8.506], [2.731, 14.589, 3.637], [1.043, 2.829, 7.503], [2.925, 7.977, 1.515], [7.474, 1.117, 8.619]]}}, "structure_relaxed_by_dft": {"cubic_cell_side_angstrom": 15.464, "positions_angstrom": {"Ge": [[10.394, 5.121, 2.68], [4.371, 11.921, 10.748], [12.643, 10.866, 2.939], [0.839, 9.145, 5.073], [9.328, 14.401, 12.206], [12.597, 1.98, 3.4], [4.593, 9.66, 2.889], [7.33, 15.374, 5.682], [0.086, 3.485, 9.39]], "Sb": [[1.301, 6.369, 7.172], [15.058, 9.819, 14.856], [7.52, 13.933, 10.224], [1.219, 9.882, 11.02], [4.356, 4.227, 7.49], [15.024, 0.08, 1.51], [1.538, 13.216, 13.579], [15.147, 15.177, 8.352], [6.298, 3.689, 0.479], [1.686, 2.045, 14.053], [4.998, 13.215, 3.769], [4.759, 3.994, 12.087], [12.765, 4.43, 7.232], [13.062, 6.065, 15.43], [8.043, 5.714, 14.781], [3.457, 5.62, 3.137], [9.831, 14.363, 3.13], [12.157, 6.754, 5.565], [3.797, 1.296, 1.949], [6.279, 8.444, 11.454], [11.306, 6.142, 10.702], [8.717, 2.788, 11.089], [13.075, 2.395, 12.783], [8.955, 9.541, 14.158], [3.519, 0.627, 6.904], [7.073, 13.308, 0.038], [10.649, 10.679, 6.801], [11.247, 13.299, 15.217], [13.147, 12.768, 6.348], [4.98, 7.561, 9.035]], "Te": [[12.5, 1.246, 0.888], [1.923, 14.719, 10.016], [8.538, 12.94, 5.163], [6.595, 15.378, 2.838], [9.299, 3.102, 1.503], [6.803, 8.801, 3.913], [10.854, 4.366, 12.906], [11.01, 12.398, 12.582], [12.413, 10.35, 0.35], [0.654, 9.224, 7.623], [6.839, 1.846, 13.011], [5.01, 2.522, 5.348], [10.767, 7.33, 1.298], [12.953, 4.552, 3.147], [5.358, 13.952, 6.908], [3.741, 4.621, 14.641], [15.075, 15.381, 13.78], [10.699, 9.634, 4.172], [15.186, 10.943, 3.596], [14.892, 11.734, 12.209], [8.595, 8.824, 7.351], [9.544, 5.648, 5.08], [3.831, 15.335, 15.022], [0.442, 13.361, 6.282], [12.591, 13.465, 3.315], [6.75, 5.49, 8.255], [3.17, 10.522, 4.935], [13.155, 7.832, 13.074], [0.889, 12.098, 0.615], [9.18, 11.825, 1.238], [11.809, 15.156, 7.077], [2.015, 2.413, 10.751], [15.161, 7.447, 1.216], [3.448, 10.401, 12.712], [5.199, 14.233, 11.752], [4.732, 11.755, 1.239], [14.258, 5.881, 9.227], [1.095, 2.488, 1.387], [6.275, 10.01, 6.407], [9.157, 8.563, 11.361], [6.747, 8.173, 15.263], [10.613, 0.665, 10.728], [4.757, 1.802, 9.327], [11.97, 8.4, 7.921], [13.141, 13.378, 9.261], [15.122, 4.15, 13.473], [13.494, 1.995, 10.014], [0.182, 6.674, 4.56], [14.701, 0.924, 4.357], [10.295, 4.435, 8.676], [9.248, 15.407, 14.636], [3.055, 6.14, 10.571], [3.916, 6.697, 5.724], [7.088, 5.623, 12.073], [6.444, 10.878, 9.623], [6.212, 5.257, 2.861], [7.175, 11.567, 13.252], [10.503, 1.276, 4.889], [0.364, 7.334, 12.225], [2.458, 12.111, 8.978], [2.645, 14.843, 3.714], [0.704, 3.209, 6.886], [3.166, 7.974, 1.567], [7.526, 1.068, 8.902]]}}, "structure_as_vasp_had_left_it": {"cubic_cell_side_angstrom": 15.392, "positions_angstrom": {"Ge": [[10.175, 5.095, 2.619], [4.382, 11.834, 10.523], [12.618, 10.708, 3.007], [1.17, 8.728, 5.043], [9.389, 14.333, 12.074], [12.528, 2.027, 3.44], [4.55, 9.632, 2.851], [7.332, 0.01, 5.48], [0.52, 3.697, 9.922]], "Sb": [[1.173, 6.235, 7.374], [14.998, 9.725, 14.884], [7.568, 13.854, 10.087], [1.121, 9.909, 10.903], [4.271, 4.168, 7.542], [15.016, 0.147, 1.607], [1.493, 13.166, 13.729], [14.993, 15.156, 8.364], [6.291, 3.671, 0.51], [1.725, 2.138, 14.139], [5.002, 13.128, 3.676], [4.776, 3.732, 12.002], [12.74, 4.445, 7.112], [12.919, 6.044, 15.266], [7.974, 5.711, 14.648], [3.332, 5.536, 3.174], [9.953, 14.372, 3.09], [12.038, 6.726, 5.442], [3.901, 1.39, 2.003], [6.158, 8.426, 11.444], [11.224, 6.252, 10.571], [8.775, 2.811, 10.951], [13.019, 2.494, 12.752], [8.894, 9.483, 14.076], [3.51, 0.564, 6.698], [7.027, 13.26, 15.354], [10.535, 10.607, 6.786], [11.219, 13.18, 15.14], [13.099, 12.634, 6.296], [4.719, 7.668, 8.985]], "Te": [[12.458, 1.203, 0.951], [1.725, 14.418, 10.177], [8.546, 12.964, 5.046], [6.618, 15.374, 2.66], [9.192, 3.059, 1.346], [6.73, 8.696, 3.879], [10.766, 4.446, 12.784], [11.016, 12.285, 12.491], [12.343, 10.281, 0.392], [0.947, 9.145, 7.661], [6.852, 1.825, 12.928], [4.98, 2.569, 5.29], [10.546, 7.298, 1.219], [12.76, 4.596, 3.003], [5.425, 13.872, 6.708], [3.674, 4.583, 14.475], [14.971, 15.321, 13.861], [10.508, 9.654, 4.108], [15.094, 10.654, 3.863], [14.797, 11.72, 12.28], [8.505, 8.694, 7.257], [9.368, 5.519, 5.039], [3.807, 0.009, 14.948], [0.429, 13.396, 6.235], [12.67, 13.344, 3.348], [6.627, 5.735, 8.188], [3.262, 10.782, 4.816], [13.06, 7.918, 12.98], [0.823, 11.999, 0.821], [9.101, 11.744, 1.178], [11.768, 14.997, 7.141], [2.199, 1.819, 10.962], [14.909, 7.407, 1.349], [3.482, 10.266, 12.482], [5.219, 14.142, 11.587], [4.722, 11.662, 1.105], [14.124, 5.959, 9.117], [1.085, 2.607, 1.538], [6.194, 9.969, 6.346], [9.09, 8.47, 11.234], [6.61, 8.155, 15.091], [10.73, 0.729, 10.704], [4.813, 1.636, 9.221], [12.102, 8.475, 7.786], [13.035, 13.324, 9.292], [15.057, 4.293, 13.445], [13.697, 2.178, 10.041], [15.287, 6.297, 4.845], [14.624, 1.028, 4.48], [10.234, 4.468, 8.535], [9.244, 15.336, 14.497], [2.842, 5.957, 10.309], [3.772, 6.666, 5.738], [6.957, 5.568, 11.946], [6.517, 10.785, 9.479], [6.111, 5.329, 2.831], [7.174, 11.523, 13.079], [10.427, 1.298, 4.884], [0.31, 7.332, 12.008], [2.494, 12.059, 8.684], [2.668, 14.794, 3.66], [1.057, 3.149, 7.352], [2.892, 7.958, 1.733], [7.604, 1.061, 8.712]]}}, "notes_on_the_results": {"why_null": "Values of youngs_modulus_gpa, bulk_modulus_gpa and shear_modulus_gpa that aren't known to be sound are left out."}, "run_times": ["melt and quench on a learned NEP in LAMMPS, and an anneal on PET-MAD-S 1.6, 6 runs (97 to 103 atoms): 766 to 856 s each on 4 vCPUs (Intel Xeon).", "r²SCAN+rVV10 relaxation in our DFT code, 6 runs (97 to 103 atoms): 73 to 319 s each on 8 vCPUs (AMD EPYC, Intel Xeon).", "r²SCAN optical spectrum and HSE06 levels in our DFT code, 6 runs (97 to 103 atoms): 128 to 253 s each on 16 vCPUs (AMD EPYC, Intel Xeon)."]}